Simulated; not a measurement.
{"formula": "Sn2SBrCl", "space_group": "P2/c", "property": "refractive index and optical absorption", "method": {"name": "r²SCAN+rVV10 by independent particles, moved to HSE06's gap, without excitons, local fields, phonons or spin–orbit coupling", "program": "dft", "known_error": "In our tests on 54 crystals with direct gaps over 1.2 eV, it missed the refractive index measured below the gap by 3% on average, while Abbe numbers were about a quarter too high, and absorption near the edge was often only half the measured."}, "notes": ["The onsets share the error of HSE06's gap. In our tests on 150 semiconductors to which it gave 1 to 4 eV, HSE06 missed the measured gap by 0.3 eV on average, and was up to about 1 eV too narrow in ionic ones."], "caution": "Some of these results are doubtful; see the notes after them.", "structure": {"cell": {"a": 7.111, "b": 6.646, "c": 6.806, "beta": 111.56}, "sites": [["Sn", "4g", 0.2439, 0.3104, 0.0774], ["S", "2e", 0, 0.4893, 0.25], ["Br", "2f", 0.5, 0.7019, 0.25], ["Cl", "2a", 0, 0, 0]], "relaxed_in": "r²SCAN+rVV10", "starting_structure": "a calculated one from the Alexandria database"}, "values": {"refractive_index_at_long_wavelengths": 2.61, "electronic_permittivity": 6.81, "refractive_index_at_589_nm": 2.96, "refractive_index_at_589_nm_by_polarisation": {"along b": 2.8, "at 6° from c": 2.86, "nearly perpendicular to the bc plane": 3.2}, "birefringence_at_long_wavelengths": 0.224, "birefringence_at_589_nm": 0.395, "abbe_number": null, "onset_of_direct_absorption_at_1_per_μm_eV": 1.85, "onset_above_band_gap_eV": 0.43, "onset_of_direct_absorption_at_10_per_μm_eV": 2.76, "direct_absorption_at_589_nm_per_μm": 1.9, "efficiency_of_an_ideal_solar_cell_0.5_μm_thick_by_direct_absorption_percent": 17.8}, "ground_state": {"method": "r²SCAN+rVV10", "program": "dft", "energy_above_hull_meV_per_atom": 78, "magnetic_order": "none"}, "notes_on_the_results": {"notes": ["Every transition is moved up by 0.26 eV, which makes the least direct gap 1.75 eV, as in HSE06. The band gap in HSE06 is 1.42 eV, and without phonons nothing is absorbed between the two.", "The transition across r²SCAN+rVV10's least direct gap, at Γ, is allowed: its Kane energy 2|p|²/m is 3.20 eV, as a mean over polarisations.", "Some polarisation reaches 1 per μm at 1.76 eV, and at 2.59 eV all of them do, a spread of 0.83 eV. The first polarisation lies perpendicular to the bc plane and the last along b, 90° apart.", "Up to 9 eV, the mean ε₂, smoothed by 0.1 eV, has a peak of 9.9 at 4.5 eV.", "Light of 589 nm lies above the direct gap, so the index there is the real part of a complex one, which we haven't tested and which can change fast with the wavelength. The mean index rises by 0.3231 from 656 to 486 nm, for an Abbe number of 6.1, which doesn't count, since the crystal absorbs at or near those wavelengths.", "Sunlight (AM1.5G) offers 32.1 mA/cm² above the band gap of 1.42 eV, of which a film 500 nm thick on a mirror, with no reflection at its front, absorbs 17.5 by direct transitions. With only the radiative loss of a perfect absorber with that gap, a film's efficiency would be 17.8%. With so indirect a gap a real film also absorbs with a phonon's help, as silicon does, and could be far more efficient.", "The remaining notes are on the crystal's structure and ground state.", "At its size, the gap in r²SCAN+rVV10 is typically 20 to 40% too narrow, by our tests, and can be under half the real one."]}, "run_times": {"this_property": ["HSE06 single point with band energies (10 atoms, 48 k-points, bands at 2 k-points): 11 s on 16 vCPUs (Intel Xeon).", "r²SCAN+rVV10 single point with independent-particle optics (10 atoms, 64 k-points, 101 bands, k·p interpolation between the k-points): 85 s on 4 vCPUs (Intel Xeon).", "r²SCAN+rVV10 single point with independent-particle optics (10 atoms, 64 k-points, 1 k-point for the optics, 17 empty bands): 41 s on 4 vCPUs (Intel Xeon).", "Together these used 11 vCPU-minutes."]}}